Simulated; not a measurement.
{"formula": "Be3Mn4Si3O12Te", "space_group": "P-43n", "property": "magnetic ground state among collinear orders", "method": {"name": "r²SCAN+U (U = 1.7 eV on Mn)", "program": "dft", "known_error": "On oxides and halides with a U in our tests, it told rightly whether a magnet has a net moment or is an antiferromagnet in 158 of 184, missed measured ordered moments by 0.3 μB on average, and gave an order to 10 of 11 that really have none. Its competing phases and elements may have used any of our builds. Put on one zero, their energies agreed within 0.13 meV per atom in nine of ten, but about one magnetic run in fifty ended in another state."}, "notes": ["The moments are spins alone, and a site's is that within a sphere whose radius is about 0.4 of its atom's shortest bond.", "The values with spin–orbit coupling rest on a further run, with no atom moved and the spins started along c. All the others leave it out.", "In our tests on oxides, the gap in r²SCAN with a U missed measured ones by 0.5 eV on average, and was about as often too wide as too narrow.", "With spin–orbit coupling a gap in r²SCAN+U is usually too narrow, so it needn't be nearer the real one than the gap without."], "caution": "Some of these results are doubtful; see the notes after them.", "structure": {"cell": {"a": 8.435}, "sites": [["Be", "6c", 0.25, 0.5, 0], ["Mn", "8e", 0.188, 0.188, 0.188], ["Si", "6d", 0.25, 0, 0.5], ["O", "24i", 0.0737, 0.356, 0.6443], ["Te", "2a", 0, 0, 0]], "relaxed_in": "r²SCAN+U (U = 1.7 eV on Mn)", "starting_structure": "a calculated one from the Materials Project"}, "values": {"magnetic_order": "antiferromagnetic", "kind_of_order_is_decided_in_this_method": true, "net_moment_μB_per_formula_unit": 0.0, "site_moments_μB": {"Mn": [4.12, -4.12], "O": [0.03, -0.03]}, "with_spin_orbit": {"sizes_of_spin_moments_μB": {"Mn": 4.12}}, "without_it_on_the_same_k_points": {"sizes_of_spin_moments_μB": {"Mn": 4.12}}, "list_of_orders": [{"order": "the ground state's order (spins opposed in 2/3 of the other Mn–Mn pairs at 4.47 Å and 2/3 of the Mn–Mn pairs at 6.15 Å)", "energy_meV_per_magnetic_atom": -10.2}, {"order": "spins opposed in 2/3 of the other Mn–Mn pairs at 4.47 Å and 1/3 of the Mn–Mn pairs at 6.15 Å", "energy_meV_per_magnetic_atom": -10.1}, {"order": "spins opposed in half of the other Mn–Mn pairs at 4.47 Å and 2/3 of the Mn–Mn pairs at 6.15 Å", "energy_meV_per_magnetic_atom": -10.1}, {"order": "spins opposed in all of the other Mn–Mn pairs at 4.47 Å and none of the Mn–Mn pairs at 6.15 Å", "energy_meV_per_magnetic_atom": -0.6}, {"order": "parallel spins", "energy_meV_per_magnetic_atom": 0}]}, "ground_state": {"method": "r²SCAN+U", "program": "dft", "energy_above_hull_meV_per_atom": 0}, "notes_on_the_results": {"notes": ["By their coarse meshes of k-points, the list's energies can be several meV off.", "Spins are opposed in 2/3 of the Mn–Mn pairs at 4.47 Å and in 2/3 at 6.15 Å. The spins form alternating (100) layers, 1.1 to 3.2 Å apart.", "This is the lowest state found from 22 collinear starts. The list's distances and energies, per Mn, are from rougher runs with fewer k-points, on the structure relaxed from parallel spins. With the full k-points, and relaxed only where that promised a gain, this state lies 10.2 meV per Mn below parallel spins. Relaxing this order promised next to no gain, so its structure is the one to which the parallel start relaxed. The list leaves out further states, from −10.0 up.", "The ground state's band edges weren't searched for again with spin–orbit coupling, so its gap with that may be too wide."]}}